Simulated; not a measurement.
{"formula": "BaSr2GaO", "space_group": "P4/mmm", "property": "Bader charges", "method": {"name": "r²SCAN+rVV10, with Bader's analysis of the density", "program": "our DFT code", "known_error": "In our tests on over 100 crystals, our DFT code's and VASP's mean charges of an element differed by 0.01 e in the median, and by about 0.3 e at most, in perchlorates, where our DFT code's match a calculation with all the electrons."}, "notes": ["A Bader charge is not an oxidation state: in a salt it's usually smaller, and in an alloy it also counts how the atoms share the space.", "Our own script averages the atoms' charges, and gives any maximum of the density on a bond between two like atoms of a non-metal or metalloid to those atoms.", "Electrons between the atoms, as in an electride, count as an atom's unless the density has a maximum there.", "The remaining notes are on the crystal's structure and ground state.", "r²SCAN+rVV10 can give a metal moments that are too large, or that the real one lacks, and can choose the wrong order."], "caution": "The crystal's structure or ground state is in some doubt; see the notes after the results.", "values": {"mean_charges_e": {"Ba": 1.1, "Sr": 1.29, "Ga": -2.14, "O": -1.54}, "mean_basin_volumes_Å3": {"Ba": 29.1, "Sr": 21.7, "Ga": 52.1, "O": 16.4}}, "structure": {"cell": {"a": 5.091, "c": 5.444}, "sites": [["Ba", "1a", 0, 0, 0], ["Sr", "2e", 0, 0.5, 0.5], ["Ga", "1c", 0.5, 0.5, 0], ["O", "1b", 0, 0, 0.5]], "relaxed_in": "r²SCAN+rVV10", "starting_structure": "a calculated one from the Alexandria database"}, "ground_state": {"method": "r²SCAN+rVV10", "program": "our DFT code", "energy_above_hull_meV_per_atom": 61, "magnetic_order": "antiferromagnetic"}, "notes_on_the_results": {"notes": ["The remaining notes are on the crystal's structure and ground state.", "In its magnetic order, a distortion strains the crystal by up to 0.8% and shifts atoms by up to 0.01 Å, which is averaged out in the structure that is given."]}, "run_times": {"this_property": ["Our DFT code, r²SCAN+rVV10 single point with Bader charges (20 atoms, 192 k-points, spin-polarised): 98 s on 16 vCPUs (AMD EPYC)."]}}